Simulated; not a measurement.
{"subject": "A step of wet etching: the Si–O bond of Si(CH₃)₂(OH)–OSiH₃, attacked in water by H₃PO₄, with 3 further water molecules", "context": "The cluster is a free molecule that stands for one site of a low-k organosilicate, with no lattice to hold it. The etchant is met in hot phosphoric acid. Clusters and etchants are crossed systematically, so this needn't be a workable etch, and one step's rate isn't a film's etch rate.", "cluster_smiles": "C[Si:1](C)(O)[O:2][SiH3]", "etchant_smiles": "[OH:3]P(O)(O)=O", "numbered_atoms": "1 is the centre, 2 leaves it, and 3 or an atom like it attacks. Protons on N, O, S and halogens are free to move, so the names are of the starting forms.", "total_charge": 0, "method": {"search": "A learned potential (OrbMol-v2), with a correction for the solvent that we fitted to DFT, searched at random for the complexes, intermediates and saddles, with protons passing directly or by way of the other molecules. It kept only paths on which the named etchant breaks the named bond, though a water may bind the centre too, and which leave the cluster's other bonds whole. So an attack by another of the molecules, on another bond or on a capping group may be faster. Most of that search ran on a quicker network that we taught to copy the potential, which then refined the lowest. All structures are closed shells, so no path by way of radicals, or of the solid's own electrons and holes, was searched.", "structures_and_vibrations": "B3LYP-D4 in PySCF, in a C-PCM continuum of water with SMD's radii (but at least 2 Å for metals), then converged the lowest candidates, followed each saddle downhill to both its ends by relaxations in short steps, and gave the vibrations, by differences of its forces. Its basis is def2-SVP on H to F, and def2-TZVP on heavier atoms without the main groups' f functions, with diffuse functions on N, chalcogens and halogens. Every structure, vibration and energy here is from DFT or beyond. ", "energies": "Final energies are single points by PySCF, in the def2-TZVPD basis with density fitting, in SMD's continuum of water at 25 °C, with SMD18's radii for Br and I and at least 2 Å for each metal. Elements past Kr have def2's scalar-relativistic core potentials, and there is no other relativity, no spin–orbit coupling and no counterpoise correction. The second continuum is C-PCM, with 1.2 times the van der Waals radii (1.32 Å for H, and at least 2.4 Å for metals) and no surface tensions. The values in a vacuum are on the same structures. There most ions with two or more negative charges don't bind their last electrons, which only the basis holds in. CCSD(T) is a composite estimate of its basis limit in a vacuum, with ωB97M-V's solvation energy added: Hartree–Fock in quadruple zeta, MP2's correlation extrapolated from triple and quadruple zeta (both by PySCF), and Psi4's DLPNO-CCSD(T) less its local MP2 in triple zeta, with its normal cut-offs, but for a tight one on pairs and looser ones on triples. The bases are jun-cc-pV(n+d)Z for H, B to F and Al to Cl, cc-pwCVnZ for the d block, and aug-cc-pwCVnZ less its highest diffuse shell for the heavier p block, with core potentials from Cu on. The d block's outer cores and the heavier p block's d shells are correlated, and other cores are frozen. On 14 small reactions of ours, the local approximation was 0.014 eV (0.6% of their mean size) from canonical CCSD(T) on average, and at most 0.04 eV (3%), and bound every complex a little too weakly.", "charges_and_bond_orders": "Charges, Wiberg's bond orders (both in intrinsic atomic orbitals) and frontier levels are ωB97M-V's in SMD. Atoms are numbered by their lines in that point's own structure, and angles are in degrees.", "free_energies": "A free energy adds to each method's energy the zero-point and thermal terms of a rigid rotor and harmonic oscillator, with Grimme's free-rotor entropy for soft modes, at 1 mol/L. Each state is the lowest arrangement that was found for it, with no symmetry number or entropy of conformers, so values are for one bond. Changes of conformer and of hydrogen bonds, the moves of protons away from an intermediate's centre or within the reactants' and products' complexes, and a metal's uptake of water are all taken to be fast.", "barriers_and_rates": "The barrier is the largest rise in free energy along the path, from the separate reactants, their complex, or any intermediate that is reached before that rise's top. B3LYP-D4, with estimated thermal terms, judges which minima off the path are so reached. But where such a minimum seemed deep enough to raise the barrier, and its way in lay within about 30 kJ/mol of that top, ωB97M-V at 25 °C settles it for all methods. Every method's barrier is along the path that is lowest by ωB97M-V, which needn't be its own lowest. Rates are Eyring's, with no tunnelling or recrossing. The continuum is that of pure water at 25 °C at every temperature, which is a rough stand-in for a hot or concentrated bath, and its own entropy is counted in the energy. Bringing molecules together costs a gas's entropy here, so a barrier from the separate reactants probably grows too fast with temperature, by roughly 15 kJ/mol in 100 K, and these rates give no reliable activation energy."}, "known_errors": "These calculations missed their check against measurements, in every method. On 31 measured rates of molecules in water, ωB97M-V's barriers are 13 kJ/mol (17%) off on average, which is over a hundredfold in rate. It orders 49 of 53 clearly different pairs of molecules' rates rightly, but its differences are about as far off as the measured ones are large. Against 19 etch rates of Si, Ge and their compounds, each taken as one site's barrier, it's 27 kJ/mol (30%) off, and orders only 16 of 21 clear pairs rightly, so it doesn't predict selectivities. Its 22 activation energies are 30 kJ/mol (51%) too low on average. No molecule tested an oxidation, fluoride's attack on Si, or any bond of Si or Ge but Si–O, and nothing tested HfO₂, ZrO₂, a low-k film or any III–V compound but AlN. For Si–O bonds, ωB97M-V's barriers are 13 kJ/mol (19%) too high on average for four methylsiloxanes with H₃O⁺ and OH⁻, but 30 (30%) too low against six etch rates of silica. In our own tests, three new searches in place of the one, with an earlier and less thorough way of following them up, moved 102 barriers by 4 kJ/mol (6%) on average, 13 of them by over 10, and by at most 26. Converging and vibrating the structures again in a triple-zeta basis on every atom moved 21 smaller cases' barriers by 1.2 kJ/mol (1.4%) on average, and by at most 4. The forces leave out the grid's response. Adding it, on a finer grid, moved 34 structures' free energies by 0.3 kJ/mol on average (0.4% of a typical barrier), and by at most 3.", "separate_reactants": {"about": "The zero of every level is the cluster alone at 1 mol/L, and the etchant together with its waters at 1 mol/L, each in the continuum.", "cluster": {"centre": "Si2", "centre's_charge": 1.73, "centre's_neighbours": [{"atoms": "Si2–O5", "group": "O(Si), which leaves", "length_ang": 1.656, "bond_order": 0.71, "charge": -1.01, "hydrogen_bonds_accepted": 0}, {"atoms": "Si2–C1", "group": "CH₃", "length_ang": 1.851, "bond_order": 0.82, "charge": -0.93, "angle_from_the_leaving_atom": 110}, {"atoms": "Si2–C3", "group": "CH₃", "length_ang": 1.852, "bond_order": 0.81, "charge": -0.93, "angle_from_the_leaving_atom": 107}, {"atoms": "Si2–O4", "group": "OH", "length_ang": 1.665, "bond_order": 0.75, "charge": -0.91, "hydrogen_bonds_accepted": 0, "angle_from_the_leaving_atom": 109}], "highest_filled_eV": -10.404, "lowest_empty_eV": 0.868}, "etchant_with_its_waters": {"molecules": "H₃PO₄ + 3 H₂O", "highest_filled_eV": -11.023, "imaginary_modes_counted_as_real_per_cm": ["14i"]}}, "mechanism": "direct: no adduct of the new group was found to lie on the path", "lowest_path_found": [{"point": "the reactants' complex", "molecules": "Si₂C₂H₁₀O₂ + H₃PO₄ + 3 H₂O", "free_energy_at_25_C_kJ_per_mol": {"ωB97M-V": 21.3, "PBE0-D3(BJ)": 12.5, "r²SCAN-D4": 12.8, "LC-ωPBE-D3(BJ)": 18.8, "ωB97M-V in C-PCM": 17.3}, "energy_without_thermal_terms_by_ωB97M-V_kJ_per_mol": -46.3, "centre": "Si2", "centre's_charge": 1.7, "centre's_neighbours": [{"atoms": "Si2–O5", "group": "O(Si), which leaves", "length_ang": 1.685, "bond_order": 0.66, "charge": -0.99, "hydrogen_bonds_accepted": 1}, {"atoms": "Si2–C1", "group": "CH₃", "length_ang": 1.848, "bond_order": 0.84, "charge": -0.92, "angle_from_the_leaving_atom": 109}, {"atoms": "Si2–C3", "group": "CH₃", "length_ang": 1.848, "bond_order": 0.83, "charge": -0.92, "angle_from_the_leaving_atom": 107}, {"atoms": "Si2–O4", "group": "OH", "length_ang": 1.66, "bond_order": 0.75, "charge": -0.89, "hydrogen_bonds_accepted": 1, "angle_from_the_leaving_atom": 106}]}, {"point": "saddle 1", "what": "Between the two ends of its descents, Si2–O11 forms, Si2–O5 breaks, H28 moves from O12 to O5 and H30 moves from O13 to O12.", "unstable_mode_per_cm": "392i", "that_mode_mostly_changes": ["O5–H28", "O12–H28"], "free_energy_at_25_C_kJ_per_mol": {"ωB97M-V": 97.7, "PBE0-D3(BJ)": 93.4, "r²SCAN-D4": 89.7, "LC-ωPBE-D3(BJ)": 95.4, "ωB97M-V in C-PCM": 100.4}, "energy_without_thermal_terms_by_ωB97M-V_kJ_per_mol": 30.3, "centre": "Si2", "centre's_charge": 1.64, "centre's_neighbours": [{"atoms": "Si2–O5", "group": "O(Si), which leaves", "length_ang": 1.931, "bond_order": 0.4, "charge": -0.94, "hydrogen_bonds_accepted": 1}, {"atoms": "Si2–C1", "group": "CH₃", "length_ang": 1.865, "bond_order": 0.83, "charge": -0.9, "angle_from_the_leaving_atom": 94}, {"atoms": "Si2–C3", "group": "CH₃", "length_ang": 1.87, "bond_order": 0.82, "charge": -0.9, "angle_from_the_leaving_atom": 91}, {"atoms": "Si2–O4", "group": "OH", "length_ang": 1.712, "bond_order": 0.67, "charge": -0.84, "hydrogen_bonds_accepted": 2, "angle_from_the_leaving_atom": 86}, {"atoms": "Si2–O11", "group": "O(P)", "length_ang": 1.89, "bond_order": 0.43, "charge": -0.99, "hydrogen_bonds_accepted": 0, "angle_from_the_leaving_atom": 171}], "other_changing_bonds": [{"atoms": "O5–H28", "length_ang": 1.293, "bond_order": 0.34}, {"atoms": "O12–H28", "length_ang": 1.142, "bond_order": 0.49}, {"atoms": "O12–H30", "length_ang": 1.036, "bond_order": 0.64}, {"atoms": "O13–H30", "length_ang": 1.524, "bond_order": 0.2}]}, {"point": "the products' complex", "molecules": "SiC₂H₉PO₅ + SiH₄O + 3 H₂O", "free_energy_at_25_C_kJ_per_mol": {"ωB97M-V": 19.6, "PBE0-D3(BJ)": 10.7, "r²SCAN-D4": 11.4, "LC-ωPBE-D3(BJ)": 17.6, "ωB97M-V in C-PCM": 15.4}, "energy_without_thermal_terms_by_ωB97M-V_kJ_per_mol": -45.4, "centre": "Si2", "centre's_charge": 1.72, "centre's_neighbours": [{"atoms": "Si2–O5", "group": "OH(Si), which leaves", "length_ang": 4.542, "bond_order": 0, "charge": -0.9, "hydrogen_bonds_accepted": 1}, {"atoms": "Si2–C1", "group": "CH₃", "length_ang": 1.847, "bond_order": 0.83, "charge": -0.92}, {"atoms": "Si2–C3", "group": "CH₃", "length_ang": 1.842, "bond_order": 0.85, "charge": -0.92}, {"atoms": "Si2–O4", "group": "OH", "length_ang": 1.656, "bond_order": 0.77, "charge": -0.89, "hydrogen_bonds_accepted": 1}, {"atoms": "Si2–O11", "group": "O(P)", "length_ang": 1.696, "bond_order": 0.63, "charge": -0.97, "hydrogen_bonds_accepted": 0}]}], "barrier": {"at_25_C_kJ_per_mol": {"ωB97M-V": 97.7, "PBE0-D3(BJ)": 93.4, "r²SCAN-D4": 89.7, "LC-ωPBE-D3(BJ)": 95.4, "ωB97M-V in C-PCM": 100.4}, "range_over_the_methods_kJ_per_mol": 10.7, "that_range_as_percent_of_ωB97M-V's_barrier": 11, "by_ωB97M-V_it_runs": "from the separate reactants to saddle 1", "its_parts_by_ωB97M-V_kJ_per_mol": {"energy_in_a_vacuum": -38.8, "the_continuum": 69.1, "zero_point_energy": 6.4, "thermal_enthalpy": -4.9, "minus_T_times_entropy": 65.9}, "the_same_rise_by_the_structures'_B3LYP-D4_kJ_per_mol": 100.9}, "rates": [{"celsius": 25, "barrier_by_ωB97M-V_kJ_per_mol": 97.7, "log10_of_the_rate_per_second_with_1_mol_per_L_of_etchant": {"ωB97M-V": -4.3, "PBE0-D3(BJ)": -3.6, "r²SCAN-D4": -2.9, "LC-ωPBE-D3(BJ)": -3.9, "ωB97M-V in C-PCM": -4.8}, "log10_of_the_dilute_rate_constant_from_the_separate_reactants_by_ωB97M-V_L_per_mol_s": -4.3}, {"celsius": 80, "barrier_by_ωB97M-V_kJ_per_mol": 109.8, "log10_of_the_rate_per_second_with_1_mol_per_L_of_etchant": {"ωB97M-V": -3.4, "PBE0-D3(BJ)": -2.7, "r²SCAN-D4": -2.2, "LC-ωPBE-D3(BJ)": -3.0, "ωB97M-V in C-PCM": -3.8}}, {"celsius": 160, "barrier_by_ωB97M-V_kJ_per_mol": 127.3, "log10_of_the_rate_per_second_with_1_mol_per_L_of_etchant": {"ωB97M-V": -2.4, "PBE0-D3(BJ)": -1.9, "r²SCAN-D4": -1.4, "LC-ωPBE-D3(BJ)": -2.1, "ωB97M-V in C-PCM": -2.7}}], "another_path": {"mechanism": "associative: the centre takes a new group, and the bond breaks afterwards", "points": ["the reactants' complex", {"point": "saddle 2", "what": "Between the two ends of its descents, Si2–O11 forms.", "unstable_mode_per_cm": "92i", "that_mode_mostly_changes": ["Si2–O11"], "free_energy_at_25_C_kJ_per_mol": {"ωB97M-V": 105.0, "PBE0-D3(BJ)": 105.6, "r²SCAN-D4": 103.0, "LC-ωPBE-D3(BJ)": 105.4, "ωB97M-V in C-PCM": 120.5}, "energy_without_thermal_terms_by_ωB97M-V_kJ_per_mol": 36.2, "note": "By ωB97M-V, with the thermal terms, it lies under a neighbouring minimum, and so is no barrier from that side.", "centre": "Si2", "centre's_charge": 1.65, "centre's_neighbours": [{"atoms": "Si2–O5", "group": "O(Si), which leaves", "length_ang": 1.772, "bond_order": 0.54, "charge": -0.99, "hydrogen_bonds_accepted": 1}, {"atoms": "Si2–C1", "group": "CH₃", "length_ang": 1.86, "bond_order": 0.83, "charge": -0.91, "angle_from_the_leaving_atom": 101}, {"atoms": "Si2–C3", "group": "CH₃", "length_ang": 1.868, "bond_order": 0.82, "charge": -0.89, "angle_from_the_leaving_atom": 96}, {"atoms": "Si2–O4", "group": "OH", "length_ang": 1.695, "bond_order": 0.7, "charge": -0.86, "hydrogen_bonds_accepted": 1, "angle_from_the_leaving_atom": 91}, {"atoms": "Si2–O11", "group": "O(P)", "length_ang": 2.235, "bond_order": 0.24, "charge": -1.04, "hydrogen_bonds_accepted": 0, "angle_from_the_leaving_atom": 170}]}, {"point": "intermediate 1", "what": "an adduct", "molecules": "Si₂C₂H₁₂PO₆⁻ + H₃O⁺ + 2 H₂O", "free_energy_at_25_C_kJ_per_mol": {"ωB97M-V": 108.1, "PBE0-D3(BJ)": 105.2, "r²SCAN-D4": 104.3, "LC-ωPBE-D3(BJ)": 108.0, "ωB97M-V in C-PCM": 123.7}, "energy_without_thermal_terms_by_ωB97M-V_kJ_per_mol": 30.7, "centre": "Si2", "centre's_charge": 1.65, "centre's_neighbours": [{"atoms": "Si2–O5", "group": "O(Si), which leaves", "length_ang": 1.784, "bond_order": 0.53, "charge": -1.02, "hydrogen_bonds_accepted": 1}, {"atoms": "Si2–C1", "group": "CH₃", "length_ang": 1.87, "bond_order": 0.82, "charge": -0.89, "angle_from_the_leaving_atom": 95}, {"atoms": "Si2–C3", "group": "CH₃", "length_ang": 1.869, "bond_order": 0.82, "charge": -0.89, "angle_from_the_leaving_atom": 99}, {"atoms": "Si2–O4", "group": "OH", "length_ang": 1.737, "bond_order": 0.63, "charge": -0.81, "hydrogen_bonds_accepted": 2, "angle_from_the_leaving_atom": 89}, {"atoms": "Si2–O11", "group": "O(P)", "length_ang": 2.024, "bond_order": 0.34, "charge": -1.01, "hydrogen_bonds_accepted": 0, "angle_from_the_leaving_atom": 171}]}, {"point": "saddle 3", "what": "Between the two ends of its descents, Si2–O5 breaks, H28 moves from O12 to O5 and H29 moves from O13 to O12.", "unstable_mode_per_cm": "482i", "that_mode_mostly_changes": ["O13–H29", "O12–H29"], "free_energy_at_25_C_kJ_per_mol": {"ωB97M-V": 103.3, "PBE0-D3(BJ)": 97.7, "r²SCAN-D4": 94.8, "LC-ωPBE-D3(BJ)": 100.7, "ωB97M-V in C-PCM": 116.0}, "energy_without_thermal_terms_by_ωB97M-V_kJ_per_mol": 35.2, "note": "By ωB97M-V, with the thermal terms, it lies under a neighbouring minimum, and so is no barrier from that side.", "centre": "Si2", "centre's_charge": 1.64, "centre's_neighbours": [{"atoms": "Si2–O5", "group": "O(Si), which leaves", "length_ang": 1.843, "bond_order": 0.47, "charge": -1.0, "hydrogen_bonds_accepted": 1}, {"atoms": "Si2–C1", "group": "CH₃", "length_ang": 1.872, "bond_order": 0.81, "charge": -0.89, "angle_from_the_leaving_atom": 93}, {"atoms": "Si2–C3", "group": "CH₃", "length_ang": 1.87, "bond_order": 0.82, "charge": -0.9, "angle_from_the_leaving_atom": 96}, {"atoms": "Si2–O4", "group": "OH", "length_ang": 1.725, "bond_order": 0.65, "charge": -0.83, "hydrogen_bonds_accepted": 2, "angle_from_the_leaving_atom": 87}, {"atoms": "Si2–O11", "group": "O(P)", "length_ang": 1.942, "bond_order": 0.39, "charge": -1.0, "hydrogen_bonds_accepted": 0, "angle_from_the_leaving_atom": 171}], "other_changing_bonds": [{"atoms": "O5–H28", "length_ang": 1.57, "bond_order": 0.16}, {"atoms": "O12–H28", "length_ang": 1.025, "bond_order": 0.67}, {"atoms": "O12–H29", "length_ang": 1.172, "bond_order": 0.46}, {"atoms": "O13–H29", "length_ang": 1.256, "bond_order": 0.38}], "other_imaginary_modes_counted_as_real_per_cm": ["22i"]}, "the products' complex"], "barrier_at_25_C_kJ_per_mol": {"ωB97M-V": 108.1, "PBE0-D3(BJ)": 105.6, "r²SCAN-D4": 104.3, "LC-ωPBE-D3(BJ)": 108.0, "ωB97M-V in C-PCM": 123.7}}, "net_reaction": {"about": "That bond's reaction with the neutral reagent, between separate molecules in the continuum with no explicit water, each at 1 mol/L but for water, which is pure. Against eight measured equilibria, ωB97M-V's net reactions are 28 kJ/mol (109%) too favourable for the four in which HF replaces a borate's OH, and 6 (47%) off on average for the rest.", "smiles": "C[Si](C)(O)O[SiH3] + O=P(O)(O)O >> C[Si](C)(O)OP(=O)(O)O + O[SiH3]", "free_energy_at_25_C_kJ_per_mol": {"ωB97M-V": 4.8, "PBE0-D3(BJ)": 3.6, "r²SCAN-D4": 5.1, "LC-ωPBE-D3(BJ)": 3.9, "CCSD(T)": 5.8, "ωB97M-V in C-PCM": 4.5}, "energy_without_thermal_terms_by_ωB97M-V_kJ_per_mol": -1.6}, "starts_in_the_search": 9752, "series": ["Si–OSiH₃, with OH or CH₃ on the centre, in which what changes is the number of CH₃ groups on the centre", "Si(CH₃)₂(OH)–OSiH₃ with each etchant"], "structures_ang": {"the separate cluster": ["C 1.816 -0.367 -0.385", "Si -0.008 -0.113 -0.574", "C -0.929 -1.588 -1.212", "O -0.174 1.186 -1.602", "O -0.674 0.280 0.891", "Si -0.570 1.307 2.169", "H 2.277 -0.633 -1.350", "H 2.020 -1.183 0.328", "H 2.305 0.546 -0.009", "H -0.834 -2.437 -0.515", "H -0.529 -1.900 -2.190", "H -2.001 -1.363 -1.333", "H -1.065 1.419 -1.903", "H 0.836 1.416 2.635", "H -1.414 0.773 3.263", "H -1.056 2.657 1.786"], "the reactants' complex": ["C 3.432 0.556 1.267", "Si 1.702 0.035 0.881", "C 1.081 -1.435 1.813", "O 0.718 1.352 1.119", "O 1.587 -0.349 -0.755", "Si 2.546 -0.152 -2.101", "O -3.348 -0.012 -1.525", "P -1.933 0.407 -1.046", "O -0.999 -0.792 -1.497", "O -1.608 1.651 -1.933", "O -1.800 0.676 0.421", "O 0.383 3.044 -1.070", "O -4.441 -1.828 -0.113", "O -2.896 -1.263 2.040", "H 3.524 0.808 2.336", "H 3.722 1.444 0.681", "H 4.144 -0.255 1.044", "H 1.722 -2.311 1.624", "H 0.054 -1.687 1.503", "H 1.075 -1.236 2.896", "H -0.249 1.166 1.009", "H 1.774 -0.657 -3.257", "H 3.800 -0.923 -1.940", "H 2.865 1.284 -2.287", "H -3.801 -0.772 -0.985", "H -0.050 -0.704 -1.218", "H -0.807 2.213 -1.624", "H 1.148 3.017 -1.666", "H 0.658 2.541 -0.267", "H -3.940 -1.729 0.742", "H -4.236 -2.721 -0.433", "H -3.369 -0.849 2.779", "H -2.458 -0.520 1.562"], "saddle 1": ["C -1.424 -1.629 -1.813", "Si -0.545 -0.551 -0.570", "C -1.410 -0.012 0.998", "O 1.058 -0.058 -0.909", "O 0.261 -2.049 0.345", "Si 0.275 -3.682 0.091", "O -0.890 3.383 -0.400", "P -0.570 2.474 -1.534", "O 0.993 2.386 -1.820", "O -1.194 3.137 -2.843", "O -1.081 1.036 -1.445", "O 1.412 -1.215 2.321", "O 2.096 1.111 1.529", "O 0.355 3.138 2.015", "H -1.960 -2.455 -1.319", "H -0.700 -2.074 -2.516", "H -2.152 -1.053 -2.399", "H -2.383 0.437 0.750", "H -1.568 -0.843 1.699", "H -0.816 0.760 1.511", "H 1.722 -0.754 -0.793", "H 1.180 -4.282 1.102", "H -1.081 -4.265 0.251", "H 0.774 -4.003 -1.269", "H 0.797 3.984 2.183", "H 1.305 1.467 -1.586", "H -1.067 2.622 -3.659", "H 0.862 -1.630 1.411", "H 0.788 -1.176 3.066", "H 1.689 -0.242 2.100", "H 1.480 1.854 1.770", "H -0.098 3.253 1.142", "H 1.890 0.931 0.590"], "the products' complex": ["C -1.465 1.346 0.944", "Si 0.334 1.264 1.350", "C 1.073 2.796 2.056", "O 0.679 -0.001 2.363", "O -1.728 -0.902 -2.068", "Si -3.125 -1.696 -1.680", "O 3.051 -0.633 -0.570", "P 1.601 -0.237 -0.991", "O 1.806 0.317 -2.433", "O 0.612 -1.359 -0.907", "O 1.169 0.977 -0.098", "O -0.412 -2.290 1.467", "O -0.379 0.792 -3.692", "O 3.276 -0.928 1.983", "H -1.654 2.119 0.183", "H -2.052 1.594 1.843", "H -1.823 0.382 0.552", "H 0.569 3.068 2.998", "H 0.963 3.637 1.352", "H 2.145 2.654 2.263", "H 0.214 -0.860 2.165", "H -3.097 -3.102 -2.157", "H -4.227 -0.967 -2.349", "H -3.333 -1.699 -0.209", "H 3.183 -0.797 0.433", "H -0.880 -1.130 -1.597", "H 0.943 0.531 -2.951", "H -0.093 -2.073 0.560", "H -1.379 -2.268 1.408", "H -0.668 1.710 -3.567", "H -1.025 0.239 -3.185", "H 2.382 -0.628 2.277", "H 3.340 -1.856 2.258"], "saddle 2": ["C -1.167 -1.383 -2.341", "Si -0.366 -0.406 -0.976", "C -1.449 0.234 0.404", "O 1.146 0.272 -1.333", "O 0.389 -1.704 -0.035", "Si 0.378 -3.349 -0.038", "O -0.995 3.936 -2.696", "P -0.375 2.818 -1.934", "O -0.249 3.208 -0.354", "O 1.174 2.696 -2.291", "O -1.012 1.450 -2.041", "O 1.463 -0.449 1.995", "O 1.649 2.032 1.406", "O -0.357 -0.556 3.801", "H -1.791 -2.184 -1.911", "H -0.397 -1.863 -2.969", "H -1.803 -0.764 -2.986", "H -2.338 0.753 0.021", "H -1.770 -0.610 1.034", "H -0.897 0.937 1.045", "H 1.889 -0.262 -1.016", "H 1.226 -3.805 1.090", "H -1.000 -3.873 0.145", "H 0.923 -3.885 -1.311", "H -1.214 -0.651 3.352", "H -1.108 3.261 0.099", "H 1.456 1.784 -1.997", "H 1.096 -0.975 1.208", "H 0.756 -0.507 2.736", "H 1.544 0.546 1.724", "H 0.981 2.381 0.773", "H -0.291 -1.326 4.389", "H 2.509 2.246 1.012"], "intermediate 1": ["C 0.180 -0.359 -1.719", "Si 1.037 0.005 -0.098", "C 2.852 -0.351 0.172", "O 0.075 0.288 1.321", "O 1.120 1.770 -0.345", "Si 2.250 2.947 -0.426", "O 0.737 -4.076 1.778", "P 0.011 -2.847 1.357", "O -0.336 -1.948 2.637", "O -1.400 -3.321 0.769", "O 0.689 -1.939 0.345", "O -1.496 2.530 -0.826", "O -2.420 0.711 0.694", "O -3.115 -1.528 -0.420", "H 0.319 0.453 -2.448", "H -0.901 -0.484 -1.551", "H 0.551 -1.300 -2.151", "H 3.517 0.429 -0.228", "H 3.050 -0.443 1.253", "H 3.129 -1.309 -0.293", "H 0.240 1.173 1.684", "H 1.559 4.243 -0.648", "H 3.041 3.041 0.830", "H 3.201 2.724 -1.548", "H -4.034 -1.805 -0.265", "H -0.236 -0.991 2.383", "H -1.963 -2.619 0.356", "H -0.531 2.328 -0.717", "H -2.187 1.453 0.009", "H -1.675 2.426 -1.774", "H -1.507 0.456 1.052", "H -2.998 -1.546 -1.385", "H -2.757 -0.112 0.203"], "saddle 3": ["C 0.158 -0.451 -1.615", "Si 1.053 -0.099 -0.008", "C 2.904 -0.314 0.136", "O 0.159 0.256 1.423", "O 1.103 1.716 -0.319", "Si 2.270 2.844 -0.540", "O 0.524 -4.107 1.856", "P -0.100 -2.850 1.362", "O -0.610 -1.947 2.578", "O -1.410 -3.266 0.553", "O 0.777 -1.956 0.492", "O -1.346 2.475 -0.696", "O -2.439 0.846 0.722", "O -3.166 -1.453 -0.470", "H -0.928 -0.465 -1.438", "H 0.436 -1.439 -2.011", "H 0.364 0.314 -2.377", "H 3.431 0.202 -0.683", "H 3.260 0.124 1.084", "H 3.202 -1.371 0.119", "H 0.296 1.167 1.725", "H 1.607 4.158 -0.739", "H 3.176 2.940 0.634", "H 3.101 2.552 -1.739", "H -4.068 -1.756 -0.277", "H -0.385 -0.995 2.380", "H -1.982 -2.537 0.195", "H -0.359 2.222 -0.590", "H -1.951 1.697 -0.061", "H -1.567 2.361 -1.636", "H -1.620 0.510 1.160", "H -3.104 -1.438 -1.440", "H -2.785 0.059 0.220"]}, "run_times": ["search by a learned potential (OrbMol-v2) plus a model of solvation (33 atoms): 969 s on 32 vCPUs (AMD EPYC).", "convergence of saddles, with the descents to their ends, by B3LYP-D4 in C-PCM water, in PySCF, 3 runs (33 atoms): 708 to 1,588 s each on 16 vCPUs (AMD EPYC, Intel Xeon).", "relaxation of the lowest candidates by B3LYP-D4 in C-PCM water, in PySCF, 3 runs (33 atoms): 559 to 793 s each on 16 vCPUs (AMD EPYC, Intel Xeon).", "vibrations by B3LYP-D4 in C-PCM water, in PySCF, 6 runs (33 atoms): 910 to 1,318 s each on 32 vCPUs (AMD EPYC).", "search by a learned potential (OrbMol-v2) plus a model of solvation, 3 runs (16 to 18 atoms): 130 to 428 s each on 16 vCPUs (AMD EPYC, Intel Xeon).", "relaxation of the lowest candidates by B3LYP-D4 in C-PCM water, in PySCF, 4 runs (6 to 17 atoms): 17 to 276 s each on 4 vCPUs (AMD EPYC).", "vibrations by B3LYP-D4 in C-PCM water, in PySCF, 3 runs (16 to 18 atoms): 156 to 224 s each on 16 vCPUs (AMD EPYC).", "search by a learned potential (OrbMol-v2) plus a model of solvation, 2 runs (6 to 8 atoms): 18 to 161 s each on 4 vCPUs (AMD EPYC).", "vibrations by B3LYP-D4 in C-PCM water, in PySCF, 2 runs (6 to 8 atoms): 21 to 79 s each on 4 vCPUs (AMD EPYC).", "relaxation of the lowest candidates by B3LYP-D4 in C-PCM water, in PySCF (18 atoms): 246 s on 8 vCPUs (AMD EPYC).", "def2-TZVPD single points in PySCF, in four functionals in SMD water, and in ωB97M-V also in C-PCM and a vacuum, 6 runs (33 atoms): 643 to 1,316 s each on 8 vCPUs (AMD EPYC, Intel Xeon).", "def2-TZVPD single points in PySCF, in four functionals in SMD water, and in ωB97M-V also in C-PCM and a vacuum, 5 runs (6 to 18 atoms): 39 to 377 s each on 4 vCPUs (AMD EPYC)."]}